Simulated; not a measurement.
{"formula": "In2TeSe4", "space_group": "I4/m", "property": "surface energy and band edges", "of": {"face": "(1 0 0)", "termination": "Se, with Se at 0.10 Å and In2Te at 1.43 Å beneath it as cut"}, "method": {"name": "r²SCAN+rVV10 on a slab, with HSE06 for the band edges that are marked so", "program": "dft", "known_error": "In our tests on ten faces, ionisation energies were on average 0.4 eV off in HSE06 and 0.8 in r²SCAN, and up to 1.1 and 1.7 too low (MgO), and seven faces' affinities 0.3 and 0.4 eV off on average, and up to 0.9 and 1.2; the surface energy is untested."}, "notes": ["The band edges are the crystal's own, and leave out the face's states in the gap.", "The cut breaks 3.8 Te–Se (2.84 Å) bonds per nm², for the two new faces together.", "The slab is bare and stoichiometric. A learned potential (PET-OMat) chose its cut and starting positions, from which r²SCAN+rVV10 relaxed it, with its middle held. A reconstruction may have been missed.", "The values leave out spin–orbit coupling.", "The remaining notes are on the crystal's structure and ground state.", "The gap in r²SCAN+rVV10 is typically 20 to 30% too narrow, by our tests."], "structure": {"cell": {"a": 7.566, "c": 6.965}, "sites": [["In", "4d", 0, 0.5, 0.25], ["Te", "2a", 0, 0, 0], ["Se", "8h", 0.1891, 0.3236, 0]], "relaxed_in": "r²SCAN+rVV10", "starting_structure": "a calculated one from the Alexandria database", "slab": {"atoms": 42, "thickness_A": 22.7, "surface_cell": {"a": 6.97, "b": 7.57, "gamma": 90.0}}}, "values": {"surface_energy_J_per_m2": 0.37, "ionisation_energy_eV": 6.31, "electron_affinity_eV": 4.69, "ionisation_energy_hse06_eV": 6.6, "electron_affinity_hse06_eV": 4.55, "gap_at_face_eV": 1.39, "filled_surface_states_above_valence_top_eV": 0.22, "tensile_surface_stress_averaged_over_directions_N_per_m": 0.1, "outer_atoms_move_out_from_slab_middle_A": {"Se": -0.11}}, "ground_state": {"method": "r²SCAN+rVV10", "program": "dft", "energy_above_hull_meV_per_atom": 0, "magnetic_order": "none"}, "run_times": {"this_property": ["The learned potential PET-OMat, first guess at the structure, which DFT may not use (7 atoms): 8 s on 4 vCPUs (AMD EPYC).", "The learned potential PET-OMat, screening and relaxations of candidate slabs, 3 runs (at most 128 atoms): from 44 s (1 face) to 4.4 min (13 faces) on 16 vCPUs, summing to 6.5 min.", "r²SCAN+rVV10 relaxation in a fixed cell, 6 runs (cell with vacuum): from 20 s (21 atoms, 9 k-points, 6 steps) to 47 s (56 atoms, 6 k-points, 4 steps) on 16 vCPUs (AMD EPYC), summing to 3.0 min.", "r²SCAN+rVV10 single point, 7 runs (cell with vacuum): from 17 s (28 atoms, 9 k-points) to 30 s (56 atoms, 6 k-points) on 16 vCPUs (AMD EPYC), summing to 2.5 min.", "r²SCAN+rVV10 single point, 5 runs: from 10 s (7 atoms, 63 k-points) to 30 s (28 atoms, 4 k-points, cell with vacuum) on 4 vCPUs (AMD EPYC), summing to 94 s.", "r²SCAN+rVV10 single point with band energies, 3 runs (cell with vacuum): from 34 s (28 atoms, 16 k-points, bands at 20 k-points) to 64 s (56 atoms, 6 k-points, bands at 14 k-points) on 16 vCPUs (AMD EPYC), summing to 2.4 min.", "r²SCAN+rVV10 single point with band energies, 2 runs (7 atoms, bands at 1 k-point): 5 s (45 k-points) and 8 s (32 k-points) on 4 vCPUs (AMD EPYC).", "HSE06 single point with band energies (7 atoms, 45 k-points, bands at 8 k-points): 32 s on 16 vCPUs (AMD EPYC).", "HSE06 single point, 3 runs (4 k-points, cell with vacuum): from 4.2 min (21 atoms) to 37 min (42 atoms) on 16 vCPUs (AMD EPYC), summing to 50 min.", "Together these used 17 vCPU-hours.", "These runs were for 3 cuts of its faces together."]}}